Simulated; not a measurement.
{"formula": "Ni2Pd", "space_group": "I4/mmm", "property": "electric field gradients and quadrupole couplings", "method": {"name": "r²SCAN", "program": "our DFT code", "known_error": "In our tests on 74 crystals, none a known magnet or with a U, 83 quadrupole couplings lay typically 10% from the measured ones, but small ones can be far off, and in four salts with nearly degenerate d orbitals Fe's Mössbauer splittings were mostly 1.6 to 3 times too large."}, "notes": ["The gradients are for atoms at rest. Vzz is the tensor's principal value of largest size. A coupling is the size of eQVzz/h, for the isotope's tabulated quadrupole moment Q (Stone, IAEA, INDC(NDS)-0833, 2021).", "The gradient at Pd is what is left of large parts that cancel. In our repeats of gradients over 0.3 × 10²¹ V/m² that passed our other checks, our DFT code's and VASP's sizes differed by over a quarter at 3 of 36 sites of Pd and 12 of 55 of Pt.", "The gradient at Ni is less sure than the known error says. In our repeats of gradients over 0.3 × 10²¹ V/m² that passed our other checks, our DFT code's and VASP's sizes differed by over a quarter at 17 of 48 sites of Ni and 12 of 44 of Ir, against 4% of all others.", "The gradients are those of the magnetic state, whose order, uneven filling of the orbitals or slight distortion can give a site a gradient or an asymmetry that the structure's symmetry forbids. Where it makes a site's atoms differ, the largest is given. An NQR line leaves out the hyperfine field of that order, which would split it.", "The remaining notes are on the crystal's structure and ground state.", "r²SCAN can give a metal moments that are too large, or that the real one lacks, and can choose the wrong order."], "caution": "Some of these results are doubtful; see the notes after them.", "values": {"sites": {"Ni": {"Vzz_1e21_V_per_m2": 1.04, "asymmetry": 0.0, "Vzz_axis": "along c", "isotope": "61Ni", "quadrupole_coupling_size_MHz": 4.09, "highest_NQR_line_MHz": 2.05}, "Pd": {"Vzz_1e21_V_per_m2": 1.42, "asymmetry": 0.0, "isotope": "105Pd", "quadrupole_coupling_size_MHz": 22.6, "highest_NQR_line_MHz": 6.78}}}, "structure": {"cell": {"a": 2.645, "c": 10.399}, "sites": [["Ni", "4e", 0, 0, 0.3229], ["Pd", "2a", 0, 0, 0]], "relaxed_in": "r²SCAN", "starting_structure": "a calculated one from the Alexandria database"}, "ground_state": {"method": "r²SCAN", "program": "our DFT code", "energy_above_hull_meV_per_atom": 47, "magnetic_order": "ferromagnetic"}, "notes_on_the_results": {"notes": ["By Löwdin's projections, Ni's d orbitals hold 8.77 electrons, and dxy + dx²−y² − (dxz + dyz)/2 − dz² is +0.04, with z along the axis of Vzz. These counts move charge from anions to cations, so they compare only between sites with like neighbours, and to about 0.03 electron. A positive imbalance makes Vzz more positive, but uneven p orbitals, which aren't counted, often outweigh it.", "At Pd, a coarser mesh of k-points may change the gradient by up to a quarter, or by 0.04 × 10²¹ V/m² where it is small."]}, "run_times": {"this_property": ["Our DFT code, r²SCAN single point with electric field gradients, 2 runs (3 atoms, spin-polarised): 28 s (11,979 k-points) and 78 s (30,375 k-points) on 16 vCPUs (AMD EPYC).", "Our DFT code, r²SCAN single point (3 atoms, 6,400 k-points, spin-polarised): 64 s on 4 vCPUs (AMD EPYC).", "Together these used 33 vCPU-minutes."]}}